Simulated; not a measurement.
{"formula": "Ca3AgAl3Ge2", "space_group": "P-62m", "property": "surface energy and work function", "of": {"face": "(1 1 -2 1)", "terminations": ["half a plane of AgAl, with 2 Ge at 1.34 Å beneath it as cut", "half a plane of AgAl, with Ca at 0.43 Å beneath it as cut"]}, "method": {"name": "r²SCAN on a slab", "program": "dft", "known_error": "In our r²SCAN tests, work functions were 0.2 eV too low on average and up to 0.7 (37 faces of 16 crystals), and five elements' mean surface energies within 21% of measurement; compounds' are untested."}, "notes": ["The surface stress is rough: in our test on one face of a metal, it went from 0.8 to 1.9 N/m with the mesh and the thickness.", "The cut leaves half of one plane on each side, and a face that ends in a whole plane can have very different values.", "The cut breaks 14.6 Ca–Al (3.23 to 3.42 Å), 8.7 Ca–Ge (3.05 Å), 5.8 Ca–Ca (3.61 Å), 4.4 Ag–Al (2.78 Å), 4.4 Al–Ge (2.73 Å), 2.2 Ca–Ag (3.00 Å) and 1.5 Al–Al (2.89 Å) bonds per nm², for the two new faces together.", "The slab's two sides differ, so its energy and stress are their means, and any pair of numbers is in the order of the terminations.", "The slab is bare and stoichiometric. A learned potential (PET-OMat) chose its cut and starting positions, from which r²SCAN relaxed it, with its middle held. A reconstruction may have been missed, and no other thickness was tried."], "structure": {"cell": {"a": 7, "c": 4.448}, "sites": [["Ca", "3f", 0.4281, 0, 0], ["Ag", "1a", 0, 0, 0], ["Al", "3g", 0.7618, 0, 0.5], ["Ge", "2d", "1/3", "2/3", 0.5]], "relaxed_in": "r²SCAN", "starting_structure": "a calculated one from the Alexandria database", "slab": {"atoms": 72, "thickness_A": 11.0, "surface_cell": {"a": 8.29, "b": 16.59, "gamma": 86.1}}}, "values": {"mean_surface_energy_J_per_m2": 1.05, "work_function_eV": [3.91, 3.37], "mean_tensile_surface_stress_averaged_over_directions_N_per_m": 0.7, "outer_atoms_move_out_from_slab_middle_A": [{"Ag": -0.26, "Al": -0.3}, {"Ag": -0.24, "Al": -0.18}]}, "ground_state": {"method": "r²SCAN", "program": "dft", "energy_above_hull_meV_per_atom": 0, "magnetic_order": "none"}, "notes_on_the_results": {"notes": ["Another cut of this face gives 0.99 J/m², as the mean of its two sides."]}, "run_times": {"this_property": ["The learned potential PET-OMat, first guess at the structure, which DFT may not use (9 atoms): 10 s on 4 vCPUs (Intel Xeon).", "The learned potential PET-OMat, screening and relaxations of candidate slabs, 3 runs (at most 112 atoms): from 30 s (1 face) to 4.2 min (11 faces) on 16 vCPUs (AMD EPYC), summing to 5.2 min.", "r²SCAN relaxation in a fixed cell, 4 runs (cell with vacuum): from 47 s (27 atoms, 36 k-points, 4 steps) to 5.0 min (72 atoms, 15 k-points, 6 steps) on 16 vCPUs (Intel Xeon), summing to 7.9 min.", "r²SCAN single point, 5 runs: from 27 s (27 atoms, 64 k-points, cell with vacuum) to 3.6 min (72 atoms, 28 k-points, cell with vacuum) on 16 vCPUs (Intel Xeon), summing to 8.7 min.", "r²SCAN single point, 3 runs (9 atoms): from 35 s (960 k-points) to 2.1 min (1,176 k-points) on 4 vCPUs (Intel Xeon), summing to 4.2 min.", "Together these used 6.1 vCPU-hours.", "These runs were for 4 cuts of its faces together."]}}